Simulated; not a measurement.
{"formula": "Mg2HgZnS4", "space_group": "I-42m", "property": "point defect", "of": {"defect": "Hg vacancy"}, "method": {"name": "HSE06 supercell at one k-point, with the atoms held where r²SCAN left them after a search in PBEsol, and corrected for its size", "program": "VASP 6.6.1, with our DFT code for the band gap and the permittivities, and pydefect 0.10.1 for the correction", "known_error": "This sort of defect wasn't checked systematically, but donors' levels deeper than 0.1 eV were 0.3 eV from measured ones on average, and anion vacancies' 0.5 eV; it binds localised holes less deeply than our study in r²SCAN, by up to 2 eV in the widest gaps."}, "notes": ["Charges from +4 to −2 were calculated, in a supercell of 48 atoms whose images lie 10.6 Å apart. There, at one mean-value k-point, away from Γ, VASP relaxed 31 defect structures with PBEsol, and then, with r²SCAN, the best at each charge that the defect held. A relaxation stops, often at its first step in the second functional, once it is predicted to gain under 4 meV more in the first or 8 meV in the second, and that gain is counted. One that runs out of steps may have up to 50 meV left. The size correction (after Kumagai and Oba) uses a static permittivity of 9.2 to 9.3 by axis.", "VASP then ran HSE06 on seven of the defect's structures and on the perfect cell, with the atoms held. Those are the states that were stable in r²SCAN or might become so, and the hybrid hasn't tested any other charge. The valence-band top is the perfect cell's highest level, moved by r²SCAN's step from its k-point to the true top, and the gap of 2.8 eV is HSE06's by our DFT code. These values leave out spin–orbit coupling, which hardly changes the ground state's gap.", "Only the nearest neighbours are listed, so longer bonds may be left out.", "The remaining notes are on the crystal's structure and ground state.", "The gap in r²SCAN is typically 20 to 30% too narrow, by our tests."], "caution": "Some of these results are doubtful; see the notes after them.", "values": {"host_band_gap_eV": 2.79, "stable_charges": [4, 2, -1, -2], "further_charges_may_be_stable": true, "transition_levels": [{"charges": "+4/+2", "above_valence_band_eV": 0.06, "below_conduction_band_eV": 2.73}, {"charges": "+2/-1", "above_valence_band_eV": 1.08, "below_conduction_band_eV": 1.71}, {"charges": "-1/-2", "above_valence_band_eV": 1.17, "below_conduction_band_eV": 1.62}]}, "structure": {"cell": {"a": 5.691, "c": 11.155}, "sites": [["Mg", "4d", 0, 0.5, 0.25], ["Hg", "2a", 0, 0, 0], ["Zn", "2b", 0, 0, 0.5], ["S", "8i", 0.2326, 0.2326, 0.374]], "relaxed_in": "r²SCAN", "starting_structure": "a calculated one from the Alexandria database"}, "ground_state": {"method": "r²SCAN", "program": "our DFT code", "energy_above_hull_meV_per_atom": 29, "magnetic_order": "none"}, "notes_on_the_results": {"notes": ["As the Fermi level rises through the gap, the defect's charge goes from +4 to +2, then −1, then −2. (+4/+2) lies 0.06 eV above the valence-band top and 2.73 eV below the conduction-band bottom. It takes more than one electron at once, but there the charge +3 lies 0.06 eV higher, so near that a negative U isn't shown. (+2/−1) lies 1.08 eV above the valence-band top and 1.71 eV below the conduction-band bottom. It takes more than one electron at once (negative U), and there the charge +1 lies 1.56 eV higher by a hydrogen-like estimate and 0 lies 0.04 eV higher. (−1/−2) lies 1.17 eV above the valence-band top and 1.62 eV below the conduction-band bottom.", "Counting from the valence-band top, the study from r²SCAN's energies, in the same gap, has (+3/+2) at 0.09 eV; (+2/−1) unsettled at 0.79 eV; (−1/−2) at 1.62 eV. That study's energy at a charge of −1 isn't plain r²SCAN's, whose self-interaction tends to spread a carrier. The trapped hole's energy is taken from its orbital, as calculated in the same structure without that carrier.", "At a charge of −2, its 4 nearest S (at first 2.57 Å away) move about 0.1 Å inwards. At a charge of −1, with one unpaired electron and 70% of the atoms' spin on one S, its 4 nearest S (at first 2.57 Å away) move by up to 0.2 Å outwards and 0.1 Å inwards. At a charge of +2, one S atom nearby moves 2.6 Å, into the empty site, and then has 2 S at 2.10 Å. At a charge of +4, one S atom nearby moves 2.3 Å, into the empty site, and then has 2 S at 1.98 to 2.11 Å, while one other S atom moves 2.1 Å towards the site, and 4 atoms have between them formed 3 S–S bonds of 1.98 to 2.11 Å.", "With self-interaction taken out, the study in r²SCAN traps a hole 1.62 eV from the valence-band top, at a charge of −1. Methods can differ by half an eV or more on such a carrier, even on one structure.", "At a charge of 0 or above, the vacancy's holes can bond the anions around it in many ways. So further starting structures brought those anions together, or moved one towards the empty site. The most promising new structures, if any, were also relaxed in r²SCAN, and count where it finds them clearly lower. A still lower one isn't ruled out. That near the valence-band top, and at so high a charge, (+4/+2) may not lie in the gap at all, given the error of the correction for the cell's size.", "HSE06 often makes so wide a gap too narrow, by a few tenths of an eV or, in the widest, by over 2 eV, so levels may lie further from one edge or both than is given, and one just inside the true gap may be missed."]}, "run_times": {"this_property": ["Our DFT code, r²SCAN single point (8 atoms, 75 k-points): 4 s on 4 vCPUs (AMD EPYC).", "Our DFT code, HSE06 single point (8 atoms, 75 k-points): 25 s on 16 vCPUs (AMD EPYC).", "Our DFT code, r²SCAN single point with band energies (8 atoms, 5×5×5 k-mesh, bands at 4 k-points): 6 s on 4 vCPUs (AMD EPYC).", "Our DFT code, r²SCAN DFPT Γ-point phonons, permittivity and Born charges with their ground state (8 atoms, 75 k-points, further k-points of its own for the field's response): 23 s on 16 vCPUs (AMD EPYC).", "pydefect, finite-size charge corrections, 46 runs: 2 to 4 s each on 4 vCPUs (AMD EPYC), summing to 2.2 min.", "Its runs, timed or not, include those on the perfect crystal, and the semilocal search for the defect's structures."]}}